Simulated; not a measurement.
{"formula": "Mg2SnO4", "space_group": "Pbam", "property": "relaxed structure and formation energy", "method": {"name": "r²SCAN", "program": "dft", "known_error": "On oxides and halides in our tests, it missed measured formation enthalpies by 0.07 eV per atom and volumes by 1% on average. Its competing phases and elements may have used any of our builds. Put on one zero, their energies agreed within 0.13 meV per atom in nine of ten, but about one magnetic run in fifty ended in another state."}, "notes": ["The values with spin–orbit coupling rest on a further run, with no atom moved. All the others leave it out.", "The hull is built from a list of measured and predicted phases of these elements, in the same method. Most of those were relaxed by a learned potential and then loosely by DFT, which in a few left the potential's cell as it was.", "A label such as O1 counts that element's sites, in the structure's order.", "The formation energy is relative to hcp Mg, grey Sn and O₂ molecules.", "The relaxed crystal is itself among the listed phases, one from the Materials Project.", "The gap in r²SCAN is typically 20 to 30% too narrow, by our tests."], "caution": "Some of these results are doubtful; see the notes after them.", "values": {"formation_energy_eV_per_atom": -2.468, "energy_above_hull_meV_per_atom": 43, "cohesive_energy_eV_per_atom": 5.05, "band_gap_eV": 3.74, "gap_is_direct": true, "least_direct_gap_eV": 3.74, "density_g_per_cm3": 4.95, "volume_Å3_per_atom": 11.09, "magnetic_order": "none", "formation_energy_with_spin_orbit_eV_per_atom": -2.464, "band_gap_with_spin_orbit_eV": 3.75, "least_direct_gap_with_spin_orbit_eV": 3.75, "dimensions_of_bonding": 3, "is_polar": false, "nearest_neighbours_Å": {"Mg–O": 2.0, "Sn–O": 2.06}, "neighbours": {"Mg": "6 O at 2.00 to 2.25 Å [MgO₆ octahedron, uneven bonds, angles 79 to 114°]", "Sn": "6 O (2 at 2.06 and 4 at 2.07 Å) [SnO₆ octahedron, angles 84 to 96°]", "O1": "2 Mg at 2.00 and 2.19 Å and 2 Sn at 2.07 Å", "O2": "1 Sn at 2.06 Å and 4 Mg (2 at 2.07 and 2 at 2.25 Å)"}, "shortest_distances_of_other_pairs_Å": {"Mg–Mg": 2.68, "Sn–Sn": 3.07, "Mg–Sn": 3.22}, "lowest_mixture_of_other_formulas": [{"formula": "MgO", "space_group": "Fm-3m", "share_of_atoms": 0.571, "formation_energy_eV_per_atom": -2.973, "structure_is_from": "the Materials Project"}, {"formula": "SnO2", "space_group": "P4_2/mnm", "share_of_atoms": 0.429, "formation_energy_eV_per_atom": -1.869, "structure_is_from": "the Materials Project"}], "energy_above_that_mixture_meV_per_atom": 32}, "measured": ["Measured on Mg2SnO4 (Fd-3m): density 4.74 g/cm³.", "Measured on Mg2SnO4 (spinel, Fd-3m): density 4.864 g/cm³ (X-ray density)."], "structure": {"cell": {"a": 5.149, "b": 9.828, "c": 3.069}, "sites": [["Mg", "4g", 0.0191, 0.288, 0], ["Sn", "2b", 0, 0, 0.5], ["O", "4g", 0.2903, 0.5886, 0], ["O", "4h", 0.2196, 0.8243, 0.5]], "relaxed_in": "r²SCAN", "before_relaxation": {"source": "a calculated one from the Materials Project", "space_group": "Pbam", "cell": {"a": 5.24, "b": 9.619, "c": 3.097}, "sites": [["Mg", "4g", 0.0523, 0.3155, 0], ["Sn", "2b", 0, 0, 0.5], ["O", "4g", 0.2491, 0.5508, 0], ["O", "4h", 0.1681, 0.8036, 0.5]]}}, "notes_on_the_results": {"notes": ["DFT reaches this structure both by itself and after a learned potential has taken the relaxation's first steps. No distortion of lower symmetry was looked for, except any that an order of spins or orbitals brings, so the crystal may be unstable against one.", "The crystal's relaxation moved far from the starting structure.", "Through its 6 O, Mg shares faces with 2 Mg, edges with 2 Mg and 2 Sn, and corners with 4 Mg (Mg–O–Mg 141°) and 4 Sn. Through its 6 O, Sn shares edges with 4 Mg and 2 Sn, and corners with 8 Mg.", "The crystal lies 43 meV per atom above another structure of this formula, one from Alexandria in space group P4_122. That structure has a formation energy of −2.511 eV per atom and 11.5 Å³ per atom, and is listed with 28 atoms in its primitive cell. On its own mesh of k-points, that structure's gap is 3.8 eV in r²SCAN.", "No moments survive from a start with parallel spins.", "The band gap is direct, at Γ."]}, "run_times": {"relaxation_and_ground_state": ["The learned potential PET-MAD, first guess at the structure, which DFT may not use (14 atoms): 15 s on 4 vCPUs (AMD EPYC).", "r²SCAN single point, 4 runs (14 atoms): from 6 s (48 k-points) to 14 s (64 k-points, spin-polarised) on 4 vCPUs (AMD EPYC), summing to 43 s.", "r²SCAN relaxation, 2 runs (14 atoms): 14 s (64 k-points, 5 steps) and 15 s (48 k-points, 7 steps) on 4 vCPUs (AMD EPYC).", "r²SCAN single point with band energies (14 atoms, 64 k-points, bands at 100 k-points): 6 s on 16 vCPUs (AMD EPYC).", "r²SCAN single point with band energies (14 atoms, 64 k-points, bands at 11 k-points): 9 s on 4 vCPUs (AMD EPYC).", "r²SCAN+SOC single point with band energies (14 atoms, 48 k-points, bands at 11 k-points): 8 s on 16 vCPUs (AMD EPYC).", "Together these used 10 vCPU-minutes."]}}